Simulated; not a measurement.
{"series": "Permittivity and gap: anatase TiO₂ with 2 In for Ti and 1 M for Ti in 8 formula units, in the lowest arrangement found, stress-free", "what_changes": "M", "about": "These values are gathered from the members' own records, and the series may have further members that aren't given here. A pair of members is compared in the methods that have both. The methods disagree on it if two put it in opposite orders, each by more than any stated margin, and it's otherwise too close to tell if one is within that margin. Signs are counted likewise. A percentage is null where the mean size is within the margin. Agreement between methods doesn't show that they're right.", "quantities": [{"quantity": "1000 over the mean static permittivity", "methods_and_checks": ["DFT in VASP at 0 K, in small ordered cells, from structures that the learned potential PET-MAD proposed. Each functional has its own relaxations. A ferroelectric cell's permittivity is that of one frozen domain. So a dopant or strain that makes it more polar can lower it here, and yet raise it at room temperature, by bringing the Curie point nearer. No such permittivity has a check against measurements. Of the checks against measurements that bear on such cells, r²SCAN+rVV10 passed 1 and missed 3, as the members' records say. It missed the check of changes with doping and alloying. A doped cell is one arrangement in one shape of cell, either of which can decide the sign of a change."], "members": [{"member": "Mo", "note": "As the cell repeats, its added In and Mo atoms form endless sheets of sites under 4 Å apart, with the arrangement that is lowest in PBEsol and the LDA. By formal charges, its ions' shifts give a polarisation in µC/cm² of 8 in r²SCAN+rVV10, 5.5 in PBEsol and 4.3 in the LDA. The anatase cell ends in another form in r²SCAN+rVV10 than in PBEsol and the LDA, so their values are for different structures, in which some distances differ by about 2.3 Å or more, even at one volume. Its own record lists a doubt.", "r²SCAN+rVV10": 30.4, "PBEsol": 20.1, "LDA": 21.0}, {"member": "W", "note": "As the cell repeats, its added In and W atoms form endless sheets of sites under 4 Å apart. By formal charges, its ions' shifts give a polarisation in µC/cm² of 5.2 in r²SCAN+rVV10, 6.3 in PBEsol and 5 in the LDA. Its own record lists a doubt.", "r²SCAN+rVV10": 19.9, "PBEsol": 23.4, "LDA": 23.2}], "agreement": {"margin": 0.4, "all methods": {"on_each_member's_sign": {"agree": 2, "disagree": 0}, "on_each_pair's_order": {"agree": 0, "disagree": 1}}, "PBEsol against r²SCAN+rVV10": {"on_each_member's_sign": {"agree": 2, "disagree": 0}, "on_each_pair's_order": {"agree": 0, "disagree": 1}, "mean_difference": -3.4, "mean_absolute_difference_as_percent_of_the_mean_size": 27.4, "mean_absolute_difference_in_changes_between_members_as_percent_of_their_mean_size": 131.4}, "LDA against r²SCAN+rVV10": {"on_each_member's_sign": {"agree": 2, "disagree": 0}, "on_each_pair's_order": {"agree": 0, "disagree": 1}, "mean_difference": -3.05, "mean_absolute_difference_as_percent_of_the_mean_size": 25.2, "mean_absolute_difference_in_changes_between_members_as_percent_of_their_mean_size": 121.0}}}, {"quantity": "the permittivity between fields of ±1 MV/cm along the most polarisable axis", "methods_and_checks": ["DFT in VASP at 0 K, in small ordered cells, from structures that the learned potential PET-MAD proposed. Each functional has its own relaxations. Of the checks against measurements that bear on such cells, r²SCAN+rVV10 passed none and missed 1, as the members' records say. A doped cell is one arrangement in one shape of cell, either of which can decide the sign of a change."], "members": [{"member": "Mo", "note": "As the cell repeats, its added In and Mo atoms form endless sheets of sites under 4 Å apart, with the arrangement that is lowest in PBEsol and the LDA. The field switches it in the LDA. The anatase cell ends in another form in r²SCAN+rVV10 than in PBEsol and the LDA, so their values are for different structures, in which some distances differ by about 2.3 Å or more, even at one volume. Its own record lists a doubt.", "r²SCAN+rVV10": 44.5, "PBEsol": 69.8, "LDA": 87.4}, {"member": "W", "note": "As the cell repeats, its added In and W atoms form endless sheets of sites under 4 Å apart. The field switches it in PBEsol. Its own record lists a doubt.", "r²SCAN+rVV10": 64.3, "PBEsol": 74.8, "LDA": 53.6}], "agreement": {"margin": 1.6, "all methods": {"on_each_member's_sign": {"agree": 2, "disagree": 0}, "on_each_pair's_order": {"agree": 0, "disagree": 1}}, "PBEsol against r²SCAN+rVV10": {"on_each_member's_sign": {"agree": 2, "disagree": 0}, "on_each_pair's_order": {"agree": 1, "disagree": 0}, "mean_difference": 17.9, "mean_absolute_difference_as_percent_of_the_mean_size": 32.9, "mean_absolute_difference_in_changes_between_members_as_percent_of_their_mean_size": 74.7}, "LDA against r²SCAN+rVV10": {"on_each_member's_sign": {"agree": 2, "disagree": 0}, "on_each_pair's_order": {"agree": 0, "disagree": 1}, "mean_difference": 16.1, "mean_absolute_difference_as_percent_of_the_mean_size": 49.3, "mean_absolute_difference_in_changes_between_members_as_percent_of_their_mean_size": 270.7}}}, {"quantity": "the gap, in eV", "methods_and_checks": ["DFT in VASP at 0 K, in small ordered cells, from structures that the learned potential PET-MAD proposed. Each functional has its own relaxations, but for the hybrids and any G₀W₀, which are on the r²SCAN+rVV10 structures. Of the checks against measurements that bear on such cells, HSE06 passed 1 and missed none, as the members' records say. A doped cell is one arrangement in one shape of cell, either of which can decide the sign of a change."], "members": [{"member": "Mo", "note": "As the cell repeats, its added In and Mo atoms form endless sheets of sites under 4 Å apart, with the arrangement that is lowest in PBEsol and the LDA. The anatase cell ends in another form in r²SCAN+rVV10 than in PBEsol and the LDA, so their values are for different structures, in which some distances differ by about 2.3 Å or more, even at one volume. Its own record lists a doubt.", "r²SCAN+rVV10": 1.91, "PBEsol": 2.22, "LDA": 2.16, "HSE06": 2.87, "dielectric-dependent hybrid": 2.99}, {"member": "W", "note": "As the cell repeats, its added In and W atoms form endless sheets of sites under 4 Å apart. Its own record lists a doubt.", "r²SCAN+rVV10": 2.59, "PBEsol": 2.23, "LDA": 2.16, "HSE06": 3.74, "dielectric-dependent hybrid": 3.79}], "agreement": {"margin": 0.02, "all methods": {"on_each_member's_sign": {"agree": 2, "disagree": 0}, "on_each_pair's_order": {"agree": 0, "disagree": 0, "too_close_to_tell": 1}}, "PBEsol against r²SCAN+rVV10": {"on_each_member's_sign": {"agree": 2, "disagree": 0}, "on_each_pair's_order": {"agree": 0, "disagree": 0, "too_close_to_tell": 1}, "mean_difference": -0.025, "mean_absolute_difference_as_percent_of_the_mean_size": 14.9, "mean_absolute_difference_in_changes_between_members_as_percent_of_their_mean_size": 98.5}, "LDA against r²SCAN+rVV10": {"on_each_member's_sign": {"agree": 2, "disagree": 0}, "on_each_pair's_order": {"agree": 0, "disagree": 0, "too_close_to_tell": 1}, "mean_difference": -0.09, "mean_absolute_difference_as_percent_of_the_mean_size": 15.1, "mean_absolute_difference_in_changes_between_members_as_percent_of_their_mean_size": 100.0}, "HSE06 against r²SCAN+rVV10": {"on_each_member's_sign": {"agree": 2, "disagree": 0}, "on_each_pair's_order": {"agree": 1, "disagree": 0}, "mean_difference": 1.06, "mean_absolute_difference_as_percent_of_the_mean_size": 46.9, "mean_absolute_difference_in_changes_between_members_as_percent_of_their_mean_size": 27.9}, "dielectric-dependent hybrid against r²SCAN+rVV10": {"on_each_member's_sign": {"agree": 2, "disagree": 0}, "on_each_pair's_order": {"agree": 1, "disagree": 0}, "mean_difference": 1.14, "mean_absolute_difference_as_percent_of_the_mean_size": 50.7, "mean_absolute_difference_in_changes_between_members_as_percent_of_their_mean_size": 17.6}}}]}